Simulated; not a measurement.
{"what": "Modifying a surface, as before an etch: added O, on bare Rh(111)", "coverage": "6 O atoms in the cell, which is 8.0 per nm², or 1/2 for each (1×1) cell of the unreconstructed face", "series": "The coverage changes, through 1, 3, 4, 6, 9, 12 and 18 in the cell.", "method": "Plane-wave PAW DFT in our DFT code, with a smooth cutoff centred on 570 eV, a shifted 4×4 mesh, a dipole correction, and Gaussian smearing of 0.2 eV, extrapolated to zero. Slabs and gases were relaxed in r²SCAN+rVV10. RPBE and rev-vdW-DF2 are single points on the r²SCAN+rVV10 structures and lattice, and of those only rev-vdW-DF2 has dispersion. The cell keeps the untreated lattice, so a modified layer can be strained. Energies have no zero-point, thermal or spin–orbit terms, and none is a barrier. Each slab's energy had a search for lower electronic states, spin-polarised ones included. Each gas is the lowest of a few shapes, in each functional's own lowest spin, which needn't be the measured ground state.", "starting_surface": "Rh₆₀, over 74.6 Å². The slab was cut from the bulk crystal, with 5 atomic layers. The lowest 2 are held at the bulk's places.", "search": "Basin hopping with short anneals, on the learned potentials PET-MAD-XS and PET-MAD-S (1.6), which have no spin, tried 11,924 structures, with the added atoms on the surface, in its bonds and beneath it. The lowest structures with other added elements were also tried here, first on a learned potential. The surface's own atoms could move, but none was added or lost. A structure didn't count if a molecule had come off, if two like added atoms had bonded, if one lay among the held atoms, or if it stood over 6 Å above the starting top. DFT calculated 16 of them and relaxed 5, with PET-MAD-S choosing the optimiser's steps. The lowest in this cell needn't be the real surface's form, nor one that it can reach.", "known_errors": "This kind's check against measurements passed for structures, and missed for energies and levels. In r²SCAN+rVV10, 25 bond lengths of adatoms on metals, Si and Ge were off by a mean 1.3% (0.03 Å), and the commonest site was right in all 30 layers, though for I on Ni(100) the lowest structure was a rebuilt one, and not the measured overlayer. It overbound H, O, Cl and I on metals by a mean 12% of the bond to the free atom (0.41 eV in 14 cases, against a mark of 8%), and by 28% in the four with a halogen. On those 14, rev-vdW-DF2 erred by 12% and RPBE by 5%. They take the lowest calculated coverage, which can be below the measured one. In r²SCAN+rVV10, eight changes of a work function, ionisation energy or electron affinity were off by a mean 38% (0.51 eV, against a mark of 25%), and 11 of 12 measured signs were right. The largest error was 87% (2.6 eV), for O on diamond, where the search found a rebuilt layer that the real surface needn't have. Against nine measured enthalpies of reactions among main-group gases, the bare electronic energies were off by a mean 2% (0.16 eV) in r²SCAN+rVV10, 8% in RPBE, 5% in rev-vdW-DF2 and 2% in HSE06. Against four of tungsten's fluorides, which also lack spin–orbit coupling, r²SCAN+rVV10 overbound by a mean 7% (0.9 eV). Removal energies haven't been checked against measurements, and aren't etch rates. They can jump by several eV between coverages, with how well the hole heals. Of about 1,600 whose remaining atoms another calculation also reached, a fifth were over 10% lower with the rest in its lowest known form. RPBE's removal energies can be far below the others'. In one test each on Si, TiN and HfO₂, relaxing the slabs in RPBE at its own volume raised them by 1, 5 and 19% (up to 0.65 eV), which closed under a fifth of that difference. A second search, twice as hard and from another seed, ended over 0.05 eV a cell above or below the first in 3 of 78 plain overlayers, and in 33 of 76 rebuilt layers. Those 33 differed by a median 3% of the mean reaction energy (0.04 eV), and four by over 10%. On the same structures and one k-point, VASP differed from our DFT code by a mean 0.7% in both 173 reaction energies (0.01 eV) and 100 removal energies (0.03 eV).", "doubts": ["Some of these results are doubtful; see the notes after them."], "lowest_structure_in_r²SCAN+rVV10": "The added atoms lie on the surface, and break none of its back bonds.", "reaction_energies_eV (negative is downhill)": [{"reaction": "1/2 O₂(g) → O(surface)", "mean_from_the_starting_surface": {"r²SCAN+rVV10": -2.0, "RPBE": -1.38, "rev-vdW-DF2": -1.89}, "methods_on_its_sign": "they agree", "mean_from_4_to_6_in_the_cell": {"r²SCAN+rVV10": -1.68, "RPBE": -0.97, "rev-vdW-DF2": -1.53}}, {"reaction": "O(g) → O(surface)", "mean_from_the_starting_surface": {"r²SCAN+rVV10": -4.83, "RPBE": -4.28, "rev-vdW-DF2": -4.98}, "methods_on_its_sign": "they agree"}, {"reaction": "H₂O(g) → O(surface) + H₂(g)", "mean_from_the_starting_surface": {"r²SCAN+rVV10": 0.48, "RPBE": 0.98, "rev-vdW-DF2": 0.53}, "methods_on_its_sign": "they agree"}], "taking_off_an_atom": {"about": "The energy to take one atom of the surface into the gas, alone or with ligands from within 5 Å. PET-MAD-S ranked up to 12 unlike atoms that have enough within that reach, mostly with only their own and the nearest others, and DFT relaxed what the easiest of those left behind. That had no further search, so each value is an upper bound on its reaction's energy in this cell. A lone atom was taken from a modified site. Bonds and moves are net changes, since a like atom can drop into the hole. Only these products were tried.", "from_this_surface": [{"leaves_as": "Rh(g)", "its_unpaired_electrons_in_r²SCAN+rVV10": 3, "energy_eV": {"r²SCAN+rVV10": 7.1, "RPBE": 5.83, "rev-vdW-DF2": 7.25}, "methods_on_the_sign": "they agree", "bonds_cut": {"Rh–Rh": 9, "Rh–O": 1}, "atoms_tried": 10, "largest_move_of_the_rest_Å": 0.2, "doubts": ["Some of these results are doubtful; see the notes after them."], "notes_on_the_results": {"doubts": ["It's magnetic in r²SCAN+rVV10 (6.7 μB over all atoms) but hardly or not at all in RPBE, so that may be r²SCAN's known excess of magnetism."]}}, {"leaves_as": "RhO₂(g)", "its_unpaired_electrons_in_r²SCAN+rVV10": 1, "energy_eV": {"r²SCAN+rVV10": 6.74, "RPBE": 3.98, "rev-vdW-DF2": 5.85}, "methods_on_the_sign": "they agree", "bonds_cut": {"Rh–Rh": 9, "Rh–O": 5}, "its_ligands": "It had 1 of its 2 ligands, and took 1 from other atoms.", "atoms_tried": 12, "largest_move_of_the_rest_Å": 0.18, "doubts": ["Some of these results are doubtful; see the notes after them."], "notes_on_the_results": {"doubts": ["It's magnetic in r²SCAN+rVV10 (7.3 μB over all atoms) but hardly or not at all in RPBE, so that may be r²SCAN's known excess of magnetism."]}}], "from_the_starting_surface": [{"leaves_as": "Rh(g)", "its_unpaired_electrons_in_r²SCAN+rVV10": 3, "energy_eV": {"r²SCAN+rVV10": 7.18, "RPBE": 6.11, "rev-vdW-DF2": 7.41}, "methods_on_the_sign": "they agree", "bonds_cut": {"Rh–Rh": 9}, "atoms_tried": 1, "largest_move_of_the_rest_Å": 0.04, "doubts": ["Some of these results are doubtful; see the notes after them."], "notes_on_the_results": {"doubts": ["It's magnetic in r²SCAN+rVV10 (10.7 μB over all atoms) but hardly or not at all in RPBE, so that may be r²SCAN's known excess of magnetism.", "In r²SCAN+rVV10 the program warned of: unconfirmed state.", "In RPBE the program warned of: unconfirmed state.", "In rev-vdW-DF2 the program warned of: unconfirmed state."]}}]}, "the_modified_layer": {"about": "All in r²SCAN+rVV10, as means over each group. For the surface's own atoms, two numbers are the values before and after the modification. Bonds are judged by distance. A back bond joins two of the starting surface's atoms, other than H and terminal groups, and counts as broken once it's 25% longer or another atom has gone into it. ICOHP (more negative for a stronger covalent bond, and not a bond energy) and the bond order ICOBI come from our DFT code's own, still provisional projection, and compare only between bonds of the same elements. Bader's charges are left out where their basins are in doubt. Löwdin's depend on the projection, and show only trends.", "added_atoms": [{"atoms": "6 O, bonded to 3 Rh, in an fcc hollow", "height_over_those_Å": 1.19, "Bader_charge_e": -0.74, "Löwdin_charge_e": -0.58, "O–Rh": {"length_Å": 1.97, "range_Å": [1.93, 2.01], "ICOHP_eV": -3.34, "ICOBI": 0.46}}], "lowest_and_highest_added_atom_over_the_starting_top_Å": [1.28, 1.32], "mean_distance_to_the_nearest_like_added_atom_Å": {"O": 2.71}, "the_surface's_atoms": [{"atoms": "7 Rh, bonded to 1 O of the added atoms", "rise_Å": 0.04, "Bader_charge_e": [-0.05, 0.27], "change_of_Löwdin_charge_e": 0.25, "size_of_the_Hirshfeld_moment_μB": [0.26, 0.03], "back_bonds_an_atom": {"before": 9.0, "kept": 9.0}, "kept_back_bonds": {"to": "Rh", "length_Å": [2.668, 2.676], "ICOHP_eV": [-1.27, -1.14], "ICOBI": [0.255, 0.228]}}, {"atoms": "4 Rh, bonded to 2 O of the added atoms", "rise_Å": 0.14, "Bader_charge_e": [-0.05, 0.47], "change_of_Löwdin_charge_e": 0.42, "size_of_the_Hirshfeld_moment_μB": [0.26, 0.01], "back_bonds_an_atom": {"before": 9.0, "kept": 9.0}, "kept_back_bonds": {"to": "Rh", "length_Å": [2.668, 2.715], "ICOHP_eV": [-1.27, -0.99], "ICOBI": [0.255, 0.205]}}, {"atoms": "1 Rh, bonded to 3 O of the added atoms", "rise_Å": 0.23, "Bader_charge_e": [-0.05, 0.73], "change_of_Löwdin_charge_e": 0.64, "size_of_the_Hirshfeld_moment_μB": [0.26, 0.01], "back_bonds_an_atom": {"before": 9.0, "kept": 9.0}, "kept_back_bonds": {"to": "Rh", "length_Å": [2.668, 2.756], "ICOHP_eV": [-1.27, -0.83], "ICOBI": [0.255, 0.183]}}], "broken_back_bonds_in_the_cell": 0, "the_cell's_net_and_summed_absolute_moments_μB": {"before": [8.81, 10.3], "after": [3.83, 6.9], "note": "5.3 of that last sum lies on the held atoms at the slab's back, and not in the modified layer."}}, "levels_eV": {"work_function_before_and_after": {"r²SCAN+rVV10": [5.24, 6.29], "RPBE": [4.99, 5.89], "rev-vdW-DF2": [5.44, 6.32]}, "its_change": {"r²SCAN+rVV10": 1.04, "RPBE": 0.9, "rev-vdW-DF2": 0.88}}, "other_structures": {"others_that_r²SCAN+rVV10_relaxed_to_within_0.01_to_0.2_eV_a_cell": 1, "some_with_other_sites_or_bonds (which needn't be the next lowest)": [{"r²SCAN+rVV10_energy_above_this_one_eV_a_cell": 0.57, "added_atoms": "6 O bonded to 3 Rh. Broken bonds of the surface's own: 24. New ones: 24."}]}, "structure": {"about": "Relaxed in r²SCAN+rVV10, in Cartesian Å, and without its 36 deepest atoms.", "cell": [[9.279, 0.0, 0.0], [-4.639, 8.036, 0.0], [0.0, 0.0, 28.0]], "added": ["O 2.46 1.30 12.02", "O -0.13 2.72 12.02", "O 4.66 5.42 12.00", "O 6.81 1.27 12.00", "O 2.30 4.17 11.98", "O -2.16 6.62 11.98"], "others": ["Rh 1.53 2.69 10.93", "Rh 8.47 1.26 10.85", "Rh -3.07 8.01 10.85", "Rh 3.90 4.04 10.82", "Rh -3.03 5.27 10.82", "Rh 3.89 6.72 10.76", "Rh 6.13 2.64 10.75", "Rh 1.53 5.43 10.73", "Rh 1.50 7.98 10.73", "Rh 3.89 1.34 10.73", "Rh -0.69 6.65 10.73", "Rh -0.80 4.00 10.73", "Rh 0.77 1.34 8.60", "Rh 3.09 2.69 8.57", "Rh 5.41 4.02 8.57", "Rh 7.74 0.00 8.56", "Rh -3.86 6.71 8.55", "Rh -1.55 5.34 8.55", "Rh 0.77 4.01 8.54", "Rh 5.40 1.34 8.53", "Rh 0.78 6.70 8.52", "Rh 7.72 2.68 8.51", "Rh -1.54 8.03 8.50", "Rh 3.09 5.37 8.50"]}, "notes_on_the_results": {"doubts": ["It's magnetic in r²SCAN+rVV10 (6.9 μB over all atoms) but hardly or not at all in RPBE, so that may be r²SCAN's known excess of magnetism.", "Of the starting surface: It's magnetic in r²SCAN+rVV10 (10.3 μB over all atoms) but hardly or not at all in RPBE, so that may be r²SCAN's known excess of magnetism."]}, "run_times": ["r²SCAN+rVV10 relaxation of the starting surface in our DFT code, with other functionals' single points (60 atoms): 2,460 s on 16 vCPUs (AMD EPYC).", "r²SCAN+rVV10 relaxations of a gas in our DFT code, with other functionals' single points, 6 runs (1 to 3 atoms): 29 to 2,638 s each on 8 vCPUs (AMD EPYC).", "relaxations with the treatment undone, on the learned potential PET-MAD-S (1.6): 14 s on 32 vCPUs (AMD EPYC).", "r²SCAN+rVV10 relaxations of the surfaces that products leave behind, in our DFT code, with other functionals' single points, 2 runs (59 to 65 atoms): 1,596 to 4,040 s each on 32 vCPUs (AMD EPYC).", "basin hopping on the learned potentials PET-MAD-XS and PET-MAD-S (1.6), 2 runs (66 atoms): 798 to 1,074 s each on 16 vCPUs (AMD EPYC, Intel Xeon).", "r²SCAN+rVV10 relaxations of a coverage's candidates in our DFT code, with other functionals' single points (66 atoms): 7,553 s on 32 vCPUs (Intel Xeon).", "relaxations with a learned potential, and not DFT (66 atoms): 1 s on one shared H100."]}